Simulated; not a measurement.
{"formula": "ScFeCo2Sb2", "space_group": "Pmn2_1", "property": "magnetic ground state among collinear orders", "method": {"name": "r²SCAN", "program": "dft", "known_error": "On metals of V to Ni other than oxides and halides in our tests, it told rightly whether a magnet has a net moment or is an antiferromagnet in 82 of 96, made strong magnets' net moments 14% too large on average, and gave moments to 13 of 22 that have no magnetic order. Its competing phases and elements may have used any of our builds. Put on one zero, their energies agreed within 0.13 meV per atom in nine of ten, but about one magnetic run in fifty ended in another state."}, "notes": ["The moments are spins alone, and a site's is that within a sphere whose radius is about 0.4 of its atom's shortest bond.", "A label such as Co1 counts that element's sites, in the structure's order.", "The values with spin–orbit coupling rest on a further run, with no atom moved and the spins started along c. All the others leave it out.", "The polarisation is averaged over about 0.1 eV.", "r²SCAN puts the magnetic metals Cr, Fe and Co too low in energy beside many of their compounds, so one that has been made can seem unstable, most of all where that element is among its competing phases.", "In our tests r²SCAN made most magnetic metals' net moments too large, a few by over half. A weak moment can be several times too large, and even a large one may not be real."], "caution": "Some of these results are doubtful; see the notes after them.", "values": {"magnetic_order": "ferrimagnetic", "kind_of_order_is_decided_in_this_method": true, "net_moment_μB_per_formula_unit": 3.0, "magnetisation_T": 0.34, "site_moments_μB": {"Sc": -0.04, "Fe": 3.04, "Co1": 0.6, "Co2": -0.34}, "spin_polarisation_at_fermi_level_percent": 96, "whole_band_gap_of_the_insulating_spin_eV": 0.85, "with_spin_orbit": {"sizes_of_spin_moments_μB": {"Fe": 3.03, "Co": {"from": 0.31, "to": 0.58}}, "net_spin_moment_μB_per_formula_unit": 3.01}, "without_it_on_the_same_k_points": {"sizes_of_spin_moments_μB": {"Fe": 3.04, "Co": {"from": 0.31, "to": 0.58}}, "net_spin_moment_μB_per_formula_unit": 3.0}, "list_of_orders": [{"order": "parallel spins on Fe with Co2 opposed", "energy_meV_per_magnetic_atom": 0}, {"order": "spins opposed in none of the Fe–Fe pairs at 4.14 Å, none at 5.94 Å and all at 7.30 Å", "energy_meV_per_magnetic_atom": 4.2}, {"order": "spins opposed in all of the Fe–Fe pairs at 4.14 Å, none at 5.94 Å and all at 7.30 Å", "energy_meV_per_magnetic_atom": 71}, {"order": "spins opposed in all of the Fe–Fe pairs at 4.14 Å, none at 5.94 Å and none at 7.30 Å", "energy_meV_per_magnetic_atom": 75}]}, "structure": {"cell": {"a": 4.205, "b": 8.298, "c": 5.937}, "sites": [["Sc", "2a", 0, 0.121, 0], ["Fe", "2a", 0, 0.6185, 0.0116], ["Co", "2a", 0, 0.3894, 0.2674], ["Co", "2a", 0, 0.8574, 0.2461], ["Sb", "2a", 0, 0.1323, 0.4997], ["Sb", "2a", 0, 0.6249, 0.5237]], "relaxed_in": "r²SCAN", "starting_structure": "a calculated one from the Open Quantum Materials Database"}, "ground_state": {"method": "r²SCAN", "program": "dft", "energy_above_hull_meV_per_atom": 165}, "notes_on_the_results": {"notes": ["By their coarse meshes of k-points, the list's energies can be several meV off.", "This is the lowest state found from 34 collinear starts. The list's distances and energies, per magnetic atom, are from rougher runs with fewer k-points, on the structure relaxed from parallel spins. With the two compared states relaxed and with the full k-points, the best other state whose large spins aren't parallel lies 4.3 meV per magnetic atom higher. The list leaves out further states, from +77 up. The atoms that count as magnetic here are all of the Fe and half of the Co.", "It is a half-metal, with its gap in the minority spin."]}}